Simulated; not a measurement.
{"formula": "Cs2RbOsO4", "space_group": "C2", "property": "band gap", "method": {"name": "HSE06, without phonons or spin–orbit coupling", "program": "dft", "known_error": "In our one test on a magnet of a 4d or 5d metal HSE06's gap was about 2 eV wider than the measured one, and in 44 magnetic insulators of 3d metals it missed by 0.7 eV on average."}, "notes": ["The least direct gap is taken within one spin.", "Spin–orbit coupling, which is left out, may change this gap.", "An atomic sphere holds only a third to three quarters of a 4d or 5d ion's spin.", "Coordinates of k are in the reciprocal axes of the conventional cell.", "The remaining notes are on the crystal's structure and ground state.", "The magnetic orders were compared without spin–orbit coupling, which is strong on Os, and can change which is lowest.", "r²SCAN can choose the wrong magnetic order, or give one to a crystal that really has none."], "caution": "Some of these results are doubtful; see the notes after them.", "values": {"band_gap_eV": 1.71, "gap_type": "indirect", "valence_top_at": "Γ", "conduction_bottom_at": "zone-boundary point k = (0, 1, 0)", "least_direct_gap_eV": 1.76, "least_direct_gap_at": "zone-boundary point k = (0, 1, 0)", "band_gap_with_spin_orbit_eV": null, "sizes_of_the_largest_moments_within_atomic_spheres_μB": {"Os": 0.35, "O": 0.2}}, "structure": {"cell": {"a": 9.339, "b": 7.857, "c": 6.731, "beta": 133.71}, "sites": [["Cs", "2a", 0, 0, 0], ["Cs", "2b", 0, 0.7409, 0.5], ["Rb", "2a", 0, 0.499, 0], ["Os", "2b", 0, 0.2522, 0.5], ["O", "4c", 0.1783, 0.2961, 0.4808], ["O", "4c", 0.2017, 0.2302, 0.8844]], "relaxed_in": "r²SCAN", "starting_structure": "a calculated one from the Alexandria database"}, "ground_state": {"method": "r²SCAN", "program": "dft", "energy_above_hull_meV_per_atom": 6, "band_gap_eV": 0.51, "band_gap_with_spin_orbit_eV": 0.46, "magnetic_order": "ferromagnetic", "kind_of_order_is_decided_in_this_method": false}, "notes_on_the_results": {"notes": ["Both edges belong to the majority spin.", "HSE06 can hold up moments and open a false gap in a compound of a 4d or 5d metal that is really a metal, as many ruthenates and molybdates are.", "HSE06 with spin–orbit coupling isn't set up here for magnets. The change that the coupling makes in r²SCAN would leave a gap of 1.66 eV, but what it does to this partly filled shell there needn't hold in HSE06.", "The remaining notes are on the crystal's structure and ground state.", "The crystal's relaxation began in space group I-4 with 8 atoms in the primitive cell, and didn't keep that symmetry.", "The magnetic order is undecided, since the lowest states are too close to rank with confidence."]}, "run_times": {"this_property": ["HSE06 single point with band energies (8 atoms, 45 k-points, bands at 8 k-points, spin-polarised): 16 s on 16 vCPUs (AMD EPYC)."]}}